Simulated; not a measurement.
{"title": "HF splitting its H–F bond, from starts over Cu and O, on bare Cu₂O(111)", "sort": "an etchant's dissociation", "process": "chemical etching, by neutral molecules or atoms in a vacuum, with no ions, light or solvent", "equation": "the surface + HF(g) → F (on 1 Cu) + H (on 1 O), with the surface's Cu77–Cu91, Cu78–Cu86 and Cu79–Cu89 formed, and Cu57–Cu78, Cu58–Cu77, Cu77–Cu86, Cu77–Cu89, Cu78–Cu85 and Cu79–Cu91 parted", "notation": "A star marks an atom that is bound to the rest of the solid, a dot a dangling bond, and (g) one molecule or atom in the gas.", "surface": "bare Cu₂O(111).", "molecules": ["HF, hydrogen fluoride"], "series": [{"series": "A molecule parts over two of the surface's atoms (the proton's relay: none; the surface: bare Cu₂O(111); the atoms to which its halves are drawn: Cu and O)", "what_changes": "the etchant", "here": "HF"}, {"series": "A molecule parts over two of the surface's atoms (the etchant: HF; the proton's relay: none; the atoms to which its halves are drawn: a cation and O)", "what_changes": "the surface and its site", "here": "bare Cu₂O(111); Cu and O"}], "method": {"slab": "The slab was cut from the bulk crystal, with 4 trilayers, of which the lowest 2 are held. Its back is bare and relaxed. For this record DFT relaxed all but the 48 held atoms of the slab's 96 (Cu₆₄O₃₂), in a periodic cell of 11.96 by 11.96 Å at 120° (1.24 nm²) that is 25 Å high. The cell's sides and the held atoms' places were set beforehand, with our DFT code, another plane-wave PAW code.", "dft": "Plane-wave PAW DFT in VASP 6.6.1, with a cutoff of 500 eV, the Γ point alone, Gaussian smearing of 0.01 eV and a dipole correction. Each gas is one molecule in a box, at the same cutoff. The PAW datasets are VASP's Cu_GW, F_GW_new, H_GW and O_GW_new, whose projectors are applied in real space on slabs. Structures were converged on r²SCAN+rVV10's own forces, to 0.03 eV/Å unless a doubt says otherwise, by our optimiser, in which a learned potential only chooses the next point. A few later relaxations took BFGS steps instead. Each energy is then a single point from a fresh start, with its total moment held at a whole number. Where a closed shell on a slab had orbitals that polarise easily, or a narrow gap, a start with opposed moments was tried too, and a triplet if that won, if the gap was narrow or, in r²SCAN+rVV10, if one atom had filled and empty levels close together. A molecule with a small gap was tried at other total moments. Other methods began from r²SCAN+rVV10's moments, and on a slab kept an open shell's total. The lowest state is given, and that search can miss a lower one. The values in HSE06-D3(BJ), rev-vdW-DF2 and RPBE are such single points on r²SCAN+rVV10's structures, and not those methods' own minima or saddles. RPBE has no dispersion term, so can put a state that dispersion binds, as it does a large adsorbed molecule, far too high. Short launches in RPBE start each run, seed its spins, and print the charges of r²SCAN+rVV10's orbitals, which they then hold still. Their energies and forces, of which VASP can warn, aren't used. HSE06's exact exchange is on VASP's coarser grid (PRECFOCK = Fast), which by an estimate puts about 1% of such cases off by 0.02 to 0.05 eV, or over 10% of a small value.", "search": "Paths were searched with the potential PET-MAD (PET-MAD-S 1.6, learned from r²SCAN without spin), with D3(BJ) added. From 2 choices of reacting atoms it relaxed 80 poses with the bonds half made, tried to climb from 9 of them to saddles, and drove the bonds from 10 other starts, and found 10 paths, repeats included. One of the lowest paths was then tried in DFT. A lower path, or another reaction altogether, may exist. Any barrier between the gas and the path's start wasn't searched for in DFT. Beside those counts, a second search from 27 new starts, with another learned potential, offered DFT one further path. DFT also relaxed another form of the surface before the step, which was built with the same rearrangement as in one of the step's products.", "zero_point_terms": "They are harmonic, from the vibrations of 10 atoms at and around the reacting bonds, with all the others held. DFT's are from central differences of 0.03 Å, which soften the turning of an X–H, so that a free H₂'s or HF's reads up to about 200i cm⁻¹. "}, "known_errors": ["This sort of step hasn't been checked against measurements. Where 17 saddles from the same search were set against experiments, mostly for small molecules on silicon and metals, r²SCAN+rVV10's energy from the gas was off by 0.38 eV on average (70% of their mean size), and too low in 16. These checks, and any counts of repeated searches, are from calculations in our DFT code, another code. The quickest 26 of 28 steps that were searched afresh in both codes had the same sort of outcome, though in one a search found only a part of the path. Their r²SCAN+rVV10 barriers and other energies differed by a mean 0.018 eV (under 2%), and by at most 0.05 eV but for two reaction energies (0.13 and 0.28 eV), whose searches probably found different products. The other 2 weren't compared.", "In a random 44 steps with a whole barrier, a harder search from another seed moved that by a mean 0.04 eV (3%), and lowered no highest saddle by over 0.05 eV, but in two it found only a barrier 0.3 or 0.5 eV (5 or 48%) higher. Of eight with a partial or stray path, it lowered one by 1.05 eV (75% of those barriers' mean). Of 11 with no barrier, it gave a saddle in one. ", "Energies are electronic ones, extrapolated to no smearing, with no zero-point, thermal or entropy terms and no spin–orbit coupling. They hold for this slab and coverage, and the slab's size wasn't varied for this case."], "doubts": ["Some of these results are doubtful; see the notes after them."], "reacting_bonds": {"mechanism_searched": "The molecule's F is drawn towards Cu, but may end elsewhere. Its H is drawn towards O, but may end elsewhere.", "site_and_mechanism": "over two atoms that aren't bonded", "bonds_to_break": ["F97–H98"], "pairs_that_the_search_drew_together": ["Cu77–F97", "O96–H98"]}, "outcome": "No barrier was found along this path. DFT followed it downhill to the reacted state. It starts 0.20 eV below the reactants apart, with the gas's nearest atom 2.4 Å from one of the surface's.", "values": [{"quantity": "barrier from the path's start to its end", "definition": "No saddle was found, in r²SCAN+rVV10. The other methods didn't test that.", "eV": {"r²SCAN+rVV10": 0.0}}, {"quantity": "reaction energy"}, {"quantity": "reaction energy, from a lower form of the surface"}], "notes": ["A separate search over sites and conformers found no product of this equation alone that lies more than 0.05 eV below this path's."], "states": {"about": "All of these are r²SCAN+rVV10's, unless a key names another method. An atom's number is its place in the cell, and a bonded neighbour is any atom within about 1.3 times the sum of the covalent radii, which at a saddle can be a mere contact. Energies count from the surface before the step, with any arriving gas far away. Stiff vibrations are the harmonic ones above 1300 cm⁻¹, of the atoms around the reacting bonds alone. A slab's gap and edges are those of the whole thin slab at its k-points, surface states and underside included, so they aren't the material's own. Where a molecule has no bound empty level, its LUMO is a state of its box. The dipole is the whole cell's, and is positive where its positive end is on top. Bader's charges are from VASP's smooth valence density, in basins that critic2 found, and in tests lay up to 0.23 e from those of our DFT code (about 6% of Si's, and 10% of H's). ", "in_order": [{"state": "the surface before the step", "is": "a minimum", "bonded_neighbours_Å": {"Cu77": "O69 1.91, Cu86 2.38, Cu58 2.46, Cu84 2.51, Cu89 2.66, Cu64 2.76", "O96": "Cu88 1.80, Cu84 1.80, Cu91 1.80"}, "bader_charges_e": {"Cu77": 0.31, "O96": -1.04}, "gap_eV": {"r²SCAN+rVV10": 0.88, "HSE06-D3(BJ)": 2.05}, "band_edges_from_the_vacuum_eV": {"r²SCAN+rVV10": {"highest_filled": -5.2, "lowest_empty": -4.31}, "HSE06-D3(BJ)": {"highest_filled": -5.84, "lowest_empty": -3.79}}, "dipole_e_Å": 0.02}, {"state": "the arriving gas", "is": "a molecule of HF", "lengths_Å": {"F97–H98": 0.92}, "stiff_vibrations_per_cm": [4055], "bonded_neighbours_Å": {"F97": "H98 0.92", "H98": "F97 0.92"}, "bader_charges_e": {"F97": -0.77, "H98": 0.77}, "homo_lumo_gap_eV": {"r²SCAN+rVV10": 9.72, "HSE06-D3(BJ)": 10.73}}, {"state": "the path's start", "is": "no minimum, but the point from which DFT's free relaxation began, as the potential's search placed it", "energy_eV": -0.2, "lengths_Å": {"F97–H98": 0.93, "Cu77–F97": 4.26, "O96–H98": 2.41}}, {"state": "the path's end", "is": "a minimum", "energy_eV": -1.1, "lengths_Å": {"F97–H98": 2.13, "Cu77–F97": 1.79, "O96–H98": 0.97}, "stiff_vibrations_per_cm": [3621], "bonded_neighbours_Å": {"Cu77": "F97 1.79, O69 1.84, Cu84 2.60, Cu64 2.69, Cu91 2.69", "O96": "H98 0.97, Cu88 1.85, Cu91 1.92, Cu84 1.93", "F97": "Cu77 1.79", "H98": "O96 0.97"}, "bader_charges_e": {"Cu77": 0.59, "O96": -1.23, "F97": -0.72, "H98": 0.69, "sum over the atoms from the gas": -0.03}, "gap_eV": {"r²SCAN+rVV10": 0.88, "HSE06-D3(BJ)": 2.04}, "dipole_e_Å": 0.0, "other_bonds_since_the_reactants": "Cu64–Cu84, Cu77–Cu91, Cu78–Cu86 and Cu79–Cu89 formed, and Cu57–Cu78, Cu58–Cu77, Cu77–Cu86, Cu77–Cu89, Cu78–Cu85, Cu79–Cu91 and Cu88–Cu91 parted"}]}, "structures": {"about": "Positions in Å of the reacting groups and the atoms that hold them, with the vacuum along +z. The minima and saddles are r²SCAN+rVV10's. The slab is periodic in its plane, so two bonded atoms may be printed a cell apart.", "the path's start": "Cu58 7.25 9.90 11.29; Cu64 4.26 9.84 11.39; O69 5.74 10.69 12.10; Cu77 6.13 9.38 13.43; Cu84 4.52 7.59 14.04; Cu86 7.46 7.47 13.93; Cu88 1.64 7.64 14.11; Cu89 8.66 9.96 13.87; Cu91 2.82 10.01 14.04; O96 3.12 8.41 14.84; F97 4.71 9.69 17.43; H98 4.13 9.23 16.87", "the path's end": "Cu58 7.23 9.77 11.46; Cu64 4.21 9.88 11.46; O69 5.76 10.66 12.15; Cu77 5.20 10.46 13.89; Cu84 3.86 8.25 13.63; Cu86 7.03 7.79 13.99; Cu88 0.94 7.91 13.93; Cu89 8.74 10.00 13.98; Cu91 2.54 10.80 13.67; O96 2.30 9.06 14.43; F97 4.52 10.08 15.51; H98 2.60 9.17 15.35"}, "notes_on_the_results": {"doubts": ["This is the stoichiometric face, whose singly bonded Cu have sunk sideways, 1.6 Å from their sites, and move easily. A face without them may be more stable, and wasn't tried.", "By the path's end, Cu57–Cu78 parted too. The search didn't ask for that, and the energies include it."]}, "run_times": ["search for the step's paths with the learned potential PET-MAD and D3(BJ) (98 atoms): 772 s on 16 vCPUs (AMD EPYC).", "starts for a second search with the learned potential PET-MAD and D3(BJ) (98 atoms): 359 s on 8 vCPUs (AMD EPYC).", "searches for saddles and their ends with a learned potential, and not DFT (98 atoms): 16 s on one shared H100.", "single points on a second search's paths with the learned potential PET-MAD and D3(BJ) (98 atoms): 57 s on 4 vCPUs (Intel Xeon).", "r²SCAN+rVV10 relaxation in VASP, with the learned potential PET-MAD choosing the steps, 3 runs (96 to 98 atoms): 1,013 to 1,716 s each on 32 vCPUs (AMD EPYC, Intel Xeon).", "r²SCAN+rVV10 single point in VASP, after a rough start in RPBE, 6 runs (96 to 98 atoms): 1,689 to 3,529 s each on 32 vCPUs (AMD EPYC, Intel Xeon).", "r²SCAN+rVV10 relaxation of a molecule in VASP, with the learned potential PET-MAD choosing the steps (2 atoms): 112 s on 8 vCPUs (AMD EPYC).", "r²SCAN+rVV10 single point of a molecule in VASP, after a rough start in RPBE (2 atoms): 94 s on 8 vCPUs (AMD EPYC).", "r²SCAN+rVV10 search for saddles and their ends in VASP, with the learned potential PET-MAD choosing the steps (98 atoms): 4,328 s on 32 vCPUs (AMD EPYC).", "search for the lowest product with the learned potential PET-MAD and D3(BJ) (98 atoms): 399 s on 16 vCPUs (AMD EPYC).", "rev-vdW-DF2 single point of a molecule in VASP, after a rough start in RPBE (2 atoms): 34 s on 8 vCPUs (AMD EPYC).", "RPBE single point of a molecule in VASP, after a rough start in RPBE (2 atoms): 20 s on 8 vCPUs (AMD EPYC).", "HSE06-D3(BJ) single point of a molecule in VASP, after a rough start in RPBE (2 atoms): 30 s on 8 vCPUs (AMD EPYC).", "rev-vdW-DF2 single point in VASP, after a rough start in RPBE, 3 runs (96 to 98 atoms): 1,150 to 1,366 s each on 16 vCPUs (AMD EPYC, Intel Xeon).", "RPBE single point in VASP, after a rough start in RPBE, 3 runs (96 to 98 atoms): 627 to 1,101 s each on 16 vCPUs (AMD EPYC, Intel Xeon).", "HSE06-D3(BJ) single point in VASP, after a rough start in RPBE, 3 runs (96 to 98 atoms): 4,339 to 8,067 s each on 32 vCPUs (AMD EPYC, Intel Xeon).", "r²SCAN+rVV10 force constants by finite differences in VASP, 2 runs (96 to 98 atoms): 6,852 to 7,916 s each on 32 vCPUs (AMD EPYC).", "r²SCAN+rVV10 force constants by finite differences in VASP (2 atoms): 263 s on 8 vCPUs (AMD EPYC).", "r²SCAN+rVV10 relaxation in VASP, by BFGS steps (96 atoms): 1,951 s on 32 vCPUs (Intel Xeon)."]}